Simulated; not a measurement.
{"formula": "Pb2YInS5", "space_group": "Cmc2_1", "property": "relaxed structure and formation energy", "method": {"name": "r²SCAN+rVV10", "program": "dft"}, "notes": ["A learned potential took the relaxation's first steps, and DFT finished it. No distortion of lower symmetry was looked for, except any that an order of spins or orbitals brings, so the crystal may be unstable against one.", "The values with spin–orbit coupling rest on a further run, with no atom moved. All the others leave it out. In our tests on four compounds of Pb, formation energies lay 0.12 eV per atom below measured enthalpies on average without the coupling, and 0.03 below with it.", "The hull is built from a list of measured and predicted phases of these elements, in the same method. Most of those were relaxed by a learned potential and then loosely by DFT, which in a few left the potential's cell as it was.", "In our tests the cohesive energies of 22 transition metals missed by 0.4 eV per atom on average, and a compound carries its elements' errors in proportion.", "Without spin–orbit coupling, which lowers free atoms of Tl, Pb, Bi and Po, the cohesive energy is too high.", "A label such as Pb1 counts that element's sites, in the structure's order.", "Our list of phases has no other structure of this formula, so none was compared.", "Without spin–orbit coupling, the gap in r²SCAN+rVV10 of a compound of Pb, Bi or Po can be far wider than the real one, as it is in PbTe and Bi₂Te₃.", "With spin–orbit coupling a gap in r²SCAN+rVV10 is usually too narrow, so it needn't be nearer the real one than the gap without."], "structure": {"cell": {"a": 3.985, "b": 17.372, "c": 12.707}, "sites": [["Pb", "4a", 0, 0.1206, 0], ["Pb", "4a", 0, 0.1322, 0.3595], ["Y", "4a", 0, 0.2096, 0.6498], ["In", "4a", 0, 0.4568, 0.2294], ["S", "4a", 0, 0.048, 0.6145], ["S", "4a", 0, 0.2857, 1.0027], ["S", "4a", 0, 0.3158, 0.2936], ["S", "4a", 0, 0.3641, 0.6575], ["S", "4a", 0, 0.4836, 0.8998]], "relaxed_in": "r²SCAN+rVV10", "before_relaxation": {"source": "a calculated one from the Alexandria database", "space_group": "Cmc2_1", "cell": {"a": 4.011, "b": 17.761, "c": 12.957}, "sites": [["Pb", "4a", 0, 0.1272, 0], ["Pb", "4a", 0, 0.1308, 0.3525], ["Y", "4a", 0, 0.2063, 0.6437], ["In", "4a", 0, 0.4541, 0.2281], ["S", "4a", 0, 0.0462, 0.613], ["S", "4a", 0, 0.2883, 0.9983], ["S", "4a", 0, 0.3158, 0.2867], ["S", "4a", 0, 0.3582, 0.652], ["S", "4a", 0, 0.4813, 0.8928]]}}, "values": {"formation_energy_eV_per_atom": -1.177, "energy_above_hull_meV_per_atom": 20, "cohesive_energy_eV_per_atom": 4.35, "band_gap_eV": 1.94, "gap_is_direct": false, "least_direct_gap_eV": 1.95, "density_g_per_cm3": 5.88, "volume_Å3_per_atom": 24.44, "magnetic_order": "none", "formation_energy_with_spin_orbit_eV_per_atom": -1.121, "band_gap_with_spin_orbit_eV": 1.58, "least_direct_gap_with_spin_orbit_eV": 1.73, "dimensions_of_bonding": 3, "is_polar": true, "nearest_neighbours_Å": {"In–S": 2.4, "Y–S": 2.69, "Pb–S": 2.84}, "neighbours": {"Pb1": "6 S (3 at 2.84 to 2.87 and 3 at 3.27 to 3.36 Å) [2 more S at 3.47 Å]", "Pb2": "7 S at 2.88 to 3.30 Å [1 more S at 3.56 Å]", "Y": "6 S at 2.69 to 2.84 Å [YS₆ octahedron, angles 86 to 98°]", "In": "5 S (4 at 2.40 to 2.58 and 1 at 3.24 Å)", "S1": "2 In at 2.47 Å (107° apart), 1 Y at 2.84 Å and 1 Pb at 3.27 Å", "S2": "2 Y at 2.73 Å and 3 Pb (1 at 2.87 and 2 at 3.05 Å)", "S3": "1 In at 2.58 Å, 2 Y at 2.74 Å and 1 Pb at 3.30 Å", "S4": "1 Y at 2.69 Å, 4 Pb (2 at 2.84 and 2 at 3.25 Å) and 1 In at 3.24 Å", "S5": "1 In at 2.40 Å and 4 Pb (2 at 2.88 and 2 at 3.36 Å)"}, "shortest_distances_of_other_pairs_Å": {"Y–In": 3.65, "Pb–Y": 3.93, "Pb–Pb": 3.99, "Y–Y": 3.99, "In–In": 3.99, "Pb–In": 4.0}, "lowest_mixture_of_other_formulas": [{"formula": "PbIn2S4", "space_group": "Pnma", "share_of_atoms": 0.389, "formation_energy_eV_per_atom": -0.769, "structure_is_from": "the Materials Project"}, {"formula": "PbS", "space_group": "Fm-3m", "share_of_atoms": 0.333, "formation_energy_eV_per_atom": -0.671, "structure_is_from": "the Materials Project"}, {"formula": "Y2S3", "space_group": "Pnma", "share_of_atoms": 0.278, "formation_energy_eV_per_atom": -2.427, "structure_is_from": "the Materials Project"}], "energy_above_that_mixture_meV_per_atom": 20}, "notes_on_the_results": {"notes": ["Through its 6 S, Pb1 shares edges with 4 Pb, 2 Y and 2 In, and corners with 6 Pb (Pb–S–Pb 117 to 170°), 1 Y and 2 In. Through its 7 S, Pb2 shares faces with 2 Pb, edges with 2 Pb, 3 Y and 2 In, and corners with 6 Pb, 2 Y and 1 In. Through its 6 S, Y shares edges with 5 Pb, 2 Y and 2 In, and corners with 3 Pb and 1 In. Through its 5 S, In shares edges with 4 Pb and 2 Y, and corners with 3 Pb, 1 Y and 2 In (In–S–In 107°).", "The formation energy is relative to fcc Pb, hcp Y (ferromagnetic in r²SCAN+rVV10, unlike the real metal; the moments lower that metal by about 40 meV per Y atom), fcc In and orthorhombic S₈.", "The Y₂S₃ in the mixture lies 10 meV per atom below a measured form, which is in space group P2_1/m (COD 4030479).", "No moments survive from a start with parallel spins.", "The band gap is indirect, from Γ to the zone-boundary point k = (0, 1, 0). The least direct gap lies at the zone-boundary point k = (0, 1, 0). Here k is in the reciprocal axes of the conventional cell."], "on_the_method": {"known_error": "On compounds with a large volume per atom in our tests, it missed measured formation enthalpies by 0.06 eV per atom and volumes by 1.7% on average. Its competing phases and elements may have used any of our builds. Put on one zero, their energies agreed within 0.13 meV per atom in nine of ten, but about one magnetic run in fifty ended in another state."}}, "run_times": {"relaxation_and_ground_state": ["The learned potential PET-MAD, first guess at the structure, which DFT may not use (18 atoms): 15 s on 4 vCPUs (AMD EPYC).", "r²SCAN+rVV10 single point, 2 runs (18 atoms): 26 s (20 k-points) and 31 s (24 k-points, spin-polarised) on 4 vCPUs (Intel Xeon).", "r²SCAN+rVV10 relaxation, 2 runs (18 atoms): 16 s (120 k-points, 2 steps) and 29 s (24 k-points, 11 steps) on 16 vCPUs.", "r²SCAN+rVV10 single point with band energies (18 atoms, 24 k-points, bands at 48 k-points): 17 s on 16 vCPUs (Intel Xeon).", "r²SCAN+rVV10 single point with band energies (18 atoms, 24 k-points, bands at 8 k-points): 25 s on 4 vCPUs (Intel Xeon).", "r²SCAN+rVV10+SOC single point with band energies, 2 runs (18 atoms, 20 k-points): 33 s (with a search for the band edges over many further k-points) and 44 s (bands at 11 k-points) on 16 vCPUs (Intel Xeon).", "Together these used 44 vCPU-minutes."]}}